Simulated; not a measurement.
{"formula": "NaBa3BiO6", "space_group": "R-3c", "property": "elastic stiffness", "method": {"name": "r²SCAN, from the stresses under strains of about 1% with the atoms relaxed, at 0 K", "program": "dft", "known_error": "In our tests of r²SCAN on semiconductors and insulators without moments, the bulk modulus was typically 6% from the measured one (167 crystals), and the shear modulus 4%, mostly too high (57)."}, "notes": ["The constants are the independent ones, in Voigt's notation, with x along a and y in the plane of a and b.", "The first three moduli are a polycrystal's, as Hill's means of Reuss's and Voigt's bounds, and they give the sound speeds and the Debye temperature. The hydrostatic bulk modulus is a single crystal's, in the limit of zero pressure. The minimum conductivity is Cahill's estimate of what vibrations alone would carry in the same solid fully disordered, at high temperature, and isn't the crystal's.", "An elastically stable crystal can still have unstable vibrations.", "The values leave out spin–orbit coupling.", "The remaining notes are on the crystal's structure and ground state.", "The gap in r²SCAN is typically 20 to 30% too narrow, by our tests."], "values": {"bulk_modulus_GPa": 82.1, "shear_modulus_GPa": 40.2, "young_modulus_GPa": 104, "poisson_ratio": 0.29, "elastically_stable": true, "elastic_constants_GPa": {"C11": 140, "C12": 64.0, "C13": 45.8, "C33": 149, "C44": 37.0, "C14": -1.1}, "density_g_per_cm3": 6.45, "hydrostatic_bulk_modulus_GPa": 82.1, "bulk_modulus_bounds_GPa": [82.1, 82.1], "shear_modulus_bounds_GPa": [39.8, 40.6], "universal_anisotropy_index": 0.1, "bulk_over_shear_modulus": 2.04, "young_moduli_along_x_y_z_GPa": [106, 106, 128], "linear_compressibilities_along_x_y_z_per_TPa": [3.94, 3.94, 4.31], "longitudinal_sound_speed_km_per_s": 4.59, "transverse_sound_speed_km_per_s": 2.5, "mean_sound_speed_km_per_s": 2.78, "debye_temperature_K": 320, "minimum_lattice_thermal_conductivity_W_per_m_K": 0.8}, "structure": {"cell": {"a": 10.432, "c": 12.121}, "sites": [["Na", "6a", 0, 0, 0.25], ["Ba", "18e", 0.3504, 0, 0.25], ["Bi", "6b", 0, 0, 0], ["O", "36f", 0.0214, 0.1753, 0.3972]], "relaxed_in": "r²SCAN", "starting_structure": "a calculated one from the Materials Project"}, "ground_state": {"method": "r²SCAN", "program": "dft", "energy_above_hull_meV_per_atom": 0, "magnetic_order": "none"}, "run_times": {"this_property": ["r²SCAN relaxation in a fixed cell for the elastic constants, 5 runs (22 atoms, 54 k-points): from 9 s (1 step) to 29 s (4 steps) on 16 vCPUs (AMD EPYC), summing to 93 s."]}}